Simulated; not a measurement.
{"formula": "Y3AsO6", "space_group": "Cmc2_1", "property": "electric field gradients and quadrupole couplings", "method": {"name": "r²SCAN", "program": "dft", "known_error": "In our tests on 74 crystals, 83 quadrupole couplings of various elements lay typically 10% from the measured ones, and within 25% four times in five, though small ones can be far off."}, "notes": ["The gradients are for atoms at rest. Vzz is the tensor's principal value of largest size. A coupling is the size of eQVzz/h, for the isotope's tabulated quadrupole moment Q (Stone, IAEA, INDC(NDS)-0833, 2021). A site's number counts its element's sites in the structure's order.", "The remaining notes are on the crystal's structure and ground state.", "The gap in r²SCAN is typically 20 to 30% too narrow, by our tests."], "caution": "Some of these results are doubtful; see the notes after them.", "values": {"sites": {"Y1": {"Vzz_1e21_V_per_m2": -11.2, "asymmetry": 0.16}, "Y2": {"Vzz_1e21_V_per_m2": -15.2, "asymmetry": 0.88}, "As": {"Vzz_1e21_V_per_m2": -24.3, "asymmetry": 0.07, "Vzz_axis": "at 58° to its shortest bond (to O)", "isotope": "75As", "quadrupole_coupling_size_MHz": 182, "highest_NQR_line_MHz": 91.3}, "O1": {"Vzz_1e21_V_per_m2": -2.09, "asymmetry": 0.3, "isotope": "17O", "quadrupole_coupling_size_MHz": 1.29, "highest_NQR_line_MHz": 0.382}, "O2": {"Vzz_1e21_V_per_m2": 6.88, "asymmetry": 0.18, "isotope": "17O", "quadrupole_coupling_size_MHz": 4.26, "highest_NQR_line_MHz": 1.27}, "O3": {"Vzz_1e21_V_per_m2": 8.65, "asymmetry": 0.25, "isotope": "17O", "quadrupole_coupling_size_MHz": 5.35, "highest_NQR_line_MHz": 1.59}, "O4": {"Vzz_1e21_V_per_m2": 0.94, "asymmetry": 0.36, "isotope": "17O", "quadrupole_coupling_size_MHz": 0.582, "highest_NQR_line_MHz": 0.17}}}, "structure": {"cell": {"a": 8.775, "b": 11.015, "c": 5.864}, "sites": [["Y", "4a", 0, 0.0973, 0], ["Y", "8b", 0.1952, 0.3924, 0.0406], ["As", "4a", 0, 0.3243, 0.5922], ["O", "4a", 0, 0.279, 0.1281], ["O", "4a", 0, 0.4611, 0.7704], ["O", "8b", 0.1536, 0.2447, 0.7266], ["O", "8b", 0.1637, 0.0133, 0.2692]], "relaxed_in": "r²SCAN", "starting_structure": "a calculated one from the Alexandria database"}, "ground_state": {"method": "r²SCAN", "program": "dft", "energy_above_hull_meV_per_atom": 72, "magnetic_order": "none"}, "notes_on_the_results": {"notes": ["Among the atoms of As, Vzz lies along 2 different directions.", "By Löwdin's projections, As's p orbital along the axis of Vzz holds 0.96 electrons, and the two across it 0.61 each on average. These counts move charge from anions to cations, so they compare only between sites with like neighbours, and to about 0.03 electron. In our tests such counts followed large changes of a gradient, but not always those of about 10%.", "Where the asymmetry is near 1, Vzz's sign and axis say little."]}, "run_times": {"this_property": ["r²SCAN single point with electric field gradients (20 atoms, 160 k-points): 39 s on 4 vCPUs (AMD EPYC).", "r²SCAN single point (20 atoms, 160 k-points): 32 s on 4 vCPUs (AMD EPYC).", "Together these used 4.7 vCPU-minutes."]}}